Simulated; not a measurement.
{"formula": "CuAs2O4", "space_group": "P4_2/mbc", "property": "the elastic constants, and the bulk, shear and Young's moduli, in HSE06+D3", "method": {"name": "small strains in HSE06, starting from the crystal as relaxed in HSE06+D3", "program": "dft", "run_in": "HSE06+D3", "as_run": ["The DFT code strained the relaxed crystal in HSE06+D3. Its stresses aren't corrected for its coarse k-mesh, since we make no such correction for a magnetic insulator."], "by_quantity": ["bulk modulus: HSE06+D3, Hill's mean"], "in_general": "The crystal is relaxed in HSE06, with D3 dispersion if its ground state is in HSE06+D3 or has layers, chains or molecules, and strained slightly along each independent direction, in its magnetic order. Each cell's atoms are relaxed on a coarse k-mesh, and r²SCAN's change of stress on a fine one corrects for that, except in magnetic, correlated or nearly gapless insulators. The moduli are Hill's means at 0 K. The DFT code relaxes the crystal and each strained cell's atoms, and gives the stresses. Our own scripts combine them and fit the constants."}, "notes": ["The DFT code strained the relaxed crystal in HSE06+D3. Its stresses aren't corrected for its coarse k-mesh, since we make no such correction for a magnetic insulator."], "caution": "Some of these results are doubtful; see the notes after them.", "values": {"bulk_modulus_in_HSE06+D3_in_GPa": 41, "shear_modulus_in_HSE06+D3_in_GPa": 18, "Young's_modulus_in_HSE06+D3_in_GPa": 48}, "structure": {"cell": {"a": 8.537, "c": 5.527}, "sites": [["Cu", "4d", 0, 0.5, 0.25], ["As", "8h", 0.1602, 0.1994, 0], ["O", "8g", 0.2021, 0.7021, 0.25], ["O", "8h", 0.1233, 0.4013, 0]], "relaxed_in": "HSE06+D3", "starting_structure": "a measured one from the Crystallography Open Database"}, "notes_on_the_results": {"notes": ["Elastic constants in GPa (atoms relaxed under strains of about 1%, x along a and y in the plane of a and b): C₁₁ = 42.0, C₁₂ = 35.9, C₁₃ = 20.4, C₃₃ = 176, C₄₄ = 19.2, C₆₆ = 31.4.", "A polycrystal, by Hill's mean: bulk modulus 41.4 GPa, shear modulus 18.3 GPa, Young's modulus 47.7 GPa, Poisson's ratio 0.31. The crystal is so anisotropic that the mean is only a rough guide, since Reuss's and Voigt's bounds put the shear modulus between 10.3 and 26.2 GPa."]}, "run_times": {"this_calculation": ["HSE06+D3 relaxation in a fixed cell for the elastic constants, 5 runs (28 atoms, 16 k-points, spin-polarised): from 91 s (4 steps) to 3.0 min (6 steps) on 16 vCPUs, summing to 11 min."]}}